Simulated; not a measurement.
{"formula": "CaLa3Ag4", "space_group": "P4/mmm", "property": "optical response and colour of a metal", "method": {"name": "r²SCAN", "program": "dft", "known_error": "In our tests on 21 metals, its reflectance near 633 nm missed the measured one by 4 percentage points in the median, but by 19 to 28 in copper, TiN and AuAl₂, and in an earlier test by 38 in VN."}, "notes": ["The spectrum is that of independent particles, without local fields or spin–orbit coupling. The free electrons' damping isn't calculated, but taken as 0.1 eV. The transitions between bands are smeared by 0.1 eV, and their lifetimes, which would smooth peaks and dips, are left out.", "A reflectance is a flat surface's at normal incidence, and the colour is that of its mirror reflection in daylight. They and ε are means over polarisations. The film is free-standing and has that mean ε, and the sunlight is AM1.5G. The sphere is far smaller than the wavelength, and a value for a range is a mean over photon energy. The dip is the lowest clear local minimum from 390 to 750 nm, and its place is only rough.", "r²SCAN puts the filled d bands of Ag too high, so any transitions from them begin too low, in a true metal by some tenths of an eV. r²SCAN misplaces the f levels of La, so the transitions from or to them are unreliable.", "The lowest plasmon is taken as the first energy at which ε₁ rises through zero with an ε₂ under 2, or under 5 if that zero is sharp. The strongest peak of energy loss can lie far higher. Over 8 eV ε₁ often grazes zero, so the plasmon can be many eV wide, and another zero could have counted. Its energy hasn't been tested against measurement."], "structure": {"cell": {"a": 5.373, "c": 7.503}, "sites": [["Ca", "1a", 0, 0, 0], ["La", "1b", 0, 0, 0.5], ["La", "1c", 0.5, 0.5, 0], ["La", "1d", 0.5, 0.5, 0.5], ["Ag", "4i", 0, 0.5, 0.2476]], "relaxed_in": "r²SCAN", "starting_structure": "a calculated one from the Alexandria database"}, "values": {"unscreened_plasma_energy_of_free_electrons_eV": 4.0, "polarisation_of_plasmon_and_onset": "none, as they are those of the mean ε", "lowest_plasmon_eV": 10.42, "interband_onset_eV": null, "reflectance_percent": {"450 nm": 45, "550 nm": 54, "633 nm": 50, "650 nm": 51}, "permittivity_at_633_nm": {"ε1": -2.9, "ε2": 11}, "dip_in_reflectance": {"wavelength_nm": 620, "reflectance_percent": 50}, "interband_ε2": {"0.5 eV": 64, "0.75 eV": 38, "1 eV": 30, "1.25 eV": 16, "1.5 eV": 12, "2 eV": 11, "3 eV": 6.9, "5 eV": 6.6}, "plasmonic_quality_−ε1/ε2_at_633_nm": 0.27, "colour_CIELAB": {"L*": 77, "a*": -2, "b*": 7, "C*": 7}, "sunlight_absorbed_by_an_opaque_piece_percent": 40, "daylight_through_a_10_nm_film_percent": 40, "width_of_hyperbolic_range_eV": 0.0, "absorption_of_a_small_sphere_in_water_um2_per_um3": {"400 to 700 nm": 30, "700 to 1350 nm": 7.9}, "mean_interband_ε2_from_800_to_2500_nm": 29}, "ground_state": {"method": "r²SCAN", "program": "dft", "energy_above_hull_meV_per_atom": 11, "magnetic_order": "none"}, "notes_on_the_results": {"notes": ["The free electrons' plasma energy is 4.00 eV (4.0 across c and 4.1 along c). The mean ε₁ first rises through zero at 3.73 eV, but with an ε₂ of 5.0 that is too damped to count as a plasmon. The lowest zero that is sharp, or has little loss, is the plasmon at 10.42 eV.", "Up to 8 eV, the mean ε₂ of the transitions between bands has a local peak of 6.6 at 5.1 eV. It is already over 1 at 0.3 eV, the lowest energy that is looked at, so no onset is given. A clear window, in which it stays under 1 just above the plasmon, is looked for only where the plasmon lies under 5 eV.", "At 633 nm, depending on the polarisation, it reflects 49% across c and 52% along c, a contrast of 3 points.", "The absorption of a small sphere of it in water has no strong, clear peak between 0.5 and 5 eV. The sphere's plasmon needs ε₁ near −3.5 and a small ε₂.", "From 4.29 eV to 4.49 eV, ε₁ is negative for one polarisation and positive for another, and that is the widest of several such stretches. But to count as hyperbolic it has to be larger in size than ε₂ in both, and no such range is 0.05 eV wide. Within that stretch it comes nearest at 4.40 eV, where ε is 0.91 + 5.7i across c and −0.39 + 5.6i along c."]}, "run_times": {"this_property": ["r²SCAN single point with independent-particle optics (8 atoms, 256 k-points, 162 bands, k·p interpolation between the k-points): 2.2 min on 4 vCPUs (AMD EPYC)."]}}